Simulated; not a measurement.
{"material": "amorphous SiO₂/largely crystalline HfO₂ with an oxide layer of 50% Pm and 50% Sm, at 10.9×10¹⁴ cations/cm²", "family": "thinner and thicker dipole layers between amorphous silica and largely crystalline hafnia", "design": {"dopant": "Pm", "codopant": "Sm", "share": 50, "cations": 12}, "added_cations_1e14_per_cm2": {"Pm": 5.44, "Sm": 5.44}, "method": "Learned potentials made this structure. NEP89 quenched the two films, and PET-MAD relaxed them, and then, with every mass set to 25 u, melted the middle of the stack at 5000 K, held it at 3200 K for 4.5 ps, cooled it to 1400 K in 9 ps and then to 100 K, and relaxed it. r²SCAN in our DFT code at 500 eV (PAW, Γ point, dipole correction) then relaxed it for up to 12 steps, towards 0.12 eV/Å. Atoms tagged 0 stayed where the potentials put them, and those tagged 2 moved as one body. The undoped stacks' and crystalline oxides' values were calculated beforehand in our DFT code, with the same PAW files. A threshold shift is the vacuum step of a blank, which is the same stack with a layer of HfO₂, less this stack's. The learned potential is poor for open 4f shells, so it melted La in place of Pm, and only the DFT relaxation tells the two apart. There Pm is trivalent, with its 4f electrons held in the core, so their levels are left out of the gap. The learned potential is poor for open 4f shells, so it melted Y in place of Sm, and only the DFT relaxation tells the two apart. There Sm is trivalent, with its 4f electrons held in the core, so their levels are left out of the gap. The blank's layer has as many cations as this one. What HSE06 adds to the blank is taken from a blank with eight. No cell was tested for whether bonds still join the silica to the hafnia.", "check_against_measurements": "At this dose the method failed its check. With La, Al and Y, mean shifts from the blank were 0.37 V off, where predicting no shift gives 0.29, though the three came out in the measured order. From the stack with no layer, which wasn't the check's zero, they were 0.20 V off. The measured values were interpolated or scaled from other doses, and the other elements and quantities are unchecked at this one. No measured shift was compared for Pm. No measured shift was compared for Sm.", "limits": "There is no silicon channel, gate metal or fixed charge, and the layer was put at the interface by hand. The potentials have no explicit long-range electrostatics. PET-MAD's energies favour large dipoles more than r²SCAN's do, so it probably exaggerates differences between layers. The slab's free faces can set its gap. The melt's height is fixed by an assumed volume for each oxide, which the added thickness mostly repeats.", "note": "This is one small glass. Its step scatters from glass to glass by 0.6 to 1.2 V, depending on the layer, so only the mean of many is a prediction. A state's shares are as our DFT code divides it among the atoms, and another division would give other shares.", "caution": "Some of these results are doubtful; see the notes after them.", "zero_of_the_shifts": "The blank only adds HfO₂ to HfO₂, which should shift nothing, yet its vacuum step lies 0.41 ± 0.05 V from that of the stack with no layer, for an unknown cause. So the zero of these shifts is unsure by about that much, and those from the blank were mostly more negative than the measured ones.", "threshold_shift_of_all_cells_V": {"mean": -0.766, "standard_error": 0.071, "cells": 128, "mean_from_the_stack_with_no_layer": -0.356}, "r2SCAN": {"vacuum_step_hafnia_less_silica_eV": -0.493, "slab_gap_eV": 3.654, "highest_filled_state_shares": {"O": 0.91, "Si": 0.0, "Hf": 0.01, "Pm": 0.01, "Sm": 0.06}, "lowest_empty_state_shares": {"O": 0.59, "Si": 0.38, "Hf": 0.0, "Pm": 0.02, "Sm": 0.01}, "threshold_shift_V": -0.619, "largest_force_left_eV_per_angstrom": 0.083, "dopants": {"Pm": {"effective_coordination_number": 5.2, "oxygen_bond_angstrom": 2.353, "share_of_its_oxygens_on_Si": 0.46, "share_of_its_oxygens_on_Hf": 0.39}, "Sm": {"effective_coordination_number": 5.49, "oxygen_bond_angstrom": 2.324, "share_of_its_oxygens_on_Si": 0.46, "share_of_its_oxygens_on_Hf": 0.36}}, "Si_O_Si_bridges": 40, "oxygens_on_one_Si": 15, "O_O_bonds": 0}, "structure_from_the_learned_potentials": {"cell_angstrom": [10.5, 10.5, 31.0], "elements": "O O O Si O Si Si Si O O O O O O Si O Si Si O O O O O O Si O Si O O Si Si Si O Si O O O Si Si O O O O O O O O Si O O O Si O Si O O O O O O Si O Si O Si O Si O Si O Si O O O O O O O Hf O O O O O O Hf Hf Hf O Hf O Hf O O Hf O O O O O O O O O O Hf O O Hf O O O O Hf O Hf Hf O O O O Hf O Hf O O Hf O O O Hf Hf O O Hf Hf Hf Hf O Hf Hf O O Hf O O Pm O O O Pm O Sm O O Pm O Sm Pm Sm O O Sm Pm O O Sm O O Sm O O Pm O", "tags": "101000111111111001111000110001010101111100111011101011100000001001110000112112112122122211111222121211211222112211112222212112211111212222212221111111111111111111111111111111", "positions_angstrom": [[5.095, 7.181, 11.291], [4.009, 0.845, 5.842], [0.452, 4.112, 14.917], [4.506, 9.771, 5.957], [3.148, 3.468, 6.31], [2.521, 4.906, 6.906], [4.108, 3.862, 9.008], [8.74, 2.97, 9.322], [3.504, 9.239, 11.201], [2.162, 7.4, 12.575], [7.255, 1.904, 12.171], [1.189, 8.213, 10.22], [3.053, 3.38, 10.107], [9.651, 5.151, 11.407], [3.596, 0.7, 15.808], [4.399, 2.02, 8.202], [7.486, 9.611, 6.149], [2.038, 0.759, 13.084], [1.0, 1.715, 13.807], [1.408, 9.85, 12.509], [5.945, 9.333, 12.565], [7.993, 0.663, 6.007], [10.472, 0.589, 6.392], [8.596, 8.468, 5.734], [5.051, 8.834, 11.302], [7.394, 6.332, 10.505], [9.773, 7.464, 6.29], [3.448, 8.718, 5.246], [9.188, 4.302, 8.42], [3.404, 2.989, 11.647], [3.411, 1.947, 6.905], [8.18, 5.602, 11.744], [0.634, 7.739, 5.401], [8.921, 1.826, 12.122], [2.069, 1.305, 7.563], [2.801, 1.506, 11.889], [8.308, 6.737, 12.957], [8.972, 7.194, 14.463], [10.377, 2.635, 14.575], [7.2, 3.145, 9.872], [2.666, 6.396, 6.198], [0.243, 10.16, 8.787], [9.132, 8.597, 10.218], [9.091, 0.289, 12.486], [9.326, 2.838, 13.33], [9.349, 5.873, 6.217], [5.836, 9.58, 10.043], [2.032, 8.627, 11.542], [3.135, 0.298, 14.207], [8.902, 1.745, 8.286], [5.028, 2.832, 11.641], [9.834, 4.478, 6.931], [5.278, 4.833, 9.731], [6.569, 3.167, 11.385], [9.478, 2.433, 10.706], [1.863, 9.152, 7.086], [10.144, 7.732, 7.867], [6.03, 9.548, 5.376], [9.42, 3.087, 6.126], [0.948, 4.583, 7.08], [9.185, 1.55, 6.685], [3.348, 5.159, 8.263], [5.823, 6.356, 10.075], [7.209, 9.273, 7.711], [2.166, 7.961, 5.972], [0.11, 7.046, 14.389], [10.389, 8.633, 9.249], [7.079, 4.478, 12.185], [1.078, 0.036, 7.448], [4.611, 9.432, 7.555], [5.838, 8.989, 8.509], [5.655, 7.423, 8.898], [8.378, 4.315, 21.668], [2.497, 1.291, 16.801], [1.721, 4.275, 25.702], [5.811, 0.733, 22.051], [8.365, 7.821, 21.522], [4.16, 0.766, 25.752], [9.859, 0.799, 20.227], [8.411, 5.986, 19.765], [1.756, 2.529, 23.745], [5.848, 4.235, 22.048], [1.72, 0.775, 25.698], [6.973, 7.77, 25.702], [0.714, 2.749, 19.914], [5.598, 4.27, 24.228], [0.35, 4.272, 24.226], [8.266, 6.018, 25.326], [0.463, 9.279, 20.109], [7.357, 2.53, 21.6], [3.109, 10.066, 20.481], [1.817, 6.026, 21.54], [3.889, 8.11, 18.631], [4.163, 4.268, 25.752], [5.597, 0.768, 24.229], [9.411, 0.771, 25.754], [0.592, 7.68, 22.194], [1.758, 9.52, 23.744], [5.999, 2.488, 20.072], [9.414, 4.27, 25.752], [5.522, 6.915, 16.859], [0.455, 6.086, 20.059], [9.729, 2.523, 23.936], [0.925, 9.625, 15.862], [9.682, 4.35, 18.005], [8.264, 9.518, 25.328], [9.734, 9.523, 23.938], [4.481, 2.518, 23.939], [7.278, 9.537, 21.581], [3.072, 4.346, 21.851], [7.008, 6.021, 23.743], [9.732, 6.021, 23.933], [3.339, 5.87, 19.942], [4.606, 4.208, 20.406], [5.877, 7.765, 22.139], [9.774, 4.39, 20.058], [8.263, 2.52, 25.329], [4.483, 9.517, 23.936], [7.009, 9.515, 23.745], [6.972, 4.272, 25.699], [1.722, 7.769, 25.696], [4.707, 0.727, 20.311], [1.759, 6.017, 23.74], [9.366, 7.882, 19.558], [0.536, 4.286, 22.026], [4.483, 6.018, 23.936], [0.347, 0.774, 24.229], [5.808, 9.342, 20.116], [0.797, 0.815, 21.925], [3.034, 7.73, 21.752], [1.678, 9.321, 21.681], [1.845, 2.731, 21.606], [9.414, 7.768, 25.748], [8.418, 0.782, 21.888], [0.35, 7.769, 24.224], [5.601, 7.768, 24.229], [3.014, 6.017, 25.324], [3.013, 2.52, 25.327], [4.163, 7.767, 25.752], [7.277, 6.078, 21.597], [3.014, 9.517, 25.326], [7.006, 2.519, 23.746], [6.97, 0.769, 25.699], [4.546, 7.654, 20.483], [4.011, 9.652, 16.163], [8.591, 6.25, 15.692], [6.257, 2.258, 17.679], [2.275, 7.094, 16.331], [8.5, 9.821, 19.851], [5.834, 6.067, 20.164], [0.961, 5.296, 12.804], [8.641, 2.443, 19.919], [5.747, 9.001, 17.621], [8.468, 8.744, 14.409], [10.452, 7.856, 17.846], [6.384, 0.45, 14.264], [0.005, 0.646, 18.307], [3.636, 5.951, 17.654], [9.32, 9.89, 16.616], [0.848, 2.665, 17.558], [9.808, 1.899, 15.877], [7.803, 8.066, 18.12], [8.187, 8.92, 12.027], [7.27, 5.848, 17.641], [5.126, 4.222, 18.264], [5.023, 0.628, 18.347], [2.127, 8.418, 14.702], [2.828, 4.064, 12.642], [3.464, 2.353, 20.427], [0.382, 5.866, 16.628], [7.045, 0.143, 16.349], [1.942, 4.549, 17.42], [1.934, 9.37, 17.996], [4.908, 1.663, 15.578]]}, "structure_after_r2SCAN": {"cell_angstrom": [10.5, 10.5, 31.0], "elements": "O O O Si O Si Si Si O O O O O O Si O Si Si O O O O O O Si O Si O O Si Si Si O Si O O O Si Si O O O O O O O O Si O O O Si O Si O O O O O O Si O Si O Si O Si O Si O Si O O O O O O O Hf O O O O O O Hf Hf Hf O Hf O Hf O O Hf O O O O O O O O O O Hf O O Hf O O O O Hf O Hf Hf O O O O Hf O Hf O O Hf O O O Hf Hf O O Hf Hf Hf Hf O Hf Hf O O Hf O O Pm O O O Pm O Sm O O Pm O Sm Pm Sm O O Sm Pm O O Sm O O Sm O O Pm O", "tags": "101000111111111001111000110001010101111100111011101011100000001001110000112112112122122211111222121211211222112211112222212112211111212222212221111111111111111111111111111111", "positions_angstrom": [[5.198, 7.162, 11.301], [4.009, 0.845, 5.842], [0.384, 3.946, 14.606], [4.506, 9.771, 5.957], [3.148, 3.468, 6.31], [2.521, 4.906, 6.906], [4.077, 3.843, 8.998], [8.721, 2.956, 9.325], [3.457, 9.092, 11.004], [2.155, 7.224, 12.384], [7.072, 1.714, 11.984], [1.133, 8.114, 10.11], [2.918, 3.4, 10.01], [9.609, 4.964, 11.408], [3.725, 0.639, 15.593], [4.399, 2.02, 8.202], [7.486, 9.611, 6.149], [1.936, 0.705, 12.865], [0.724, 1.644, 13.29], [1.429, 9.705, 12.399], [5.77, 9.333, 12.58], [7.993, 0.663, 6.007], [10.472, 0.589, 6.392], [8.596, 8.468, 5.734], [5.006, 8.808, 11.261], [7.412, 6.202, 10.454], [9.773, 7.464, 6.29], [3.448, 8.718, 5.246], [9.188, 4.302, 8.42], [3.289, 2.88, 11.511], [3.411, 1.947, 6.905], [8.128, 5.411, 11.707], [0.634, 7.739, 5.401], [8.735, 1.665, 12.095], [2.069, 1.305, 7.563], [2.722, 1.368, 11.63], [8.186, 6.515, 12.928], [8.953, 6.929, 14.377], [10.27, 2.481, 14.339], [7.154, 3.115, 9.766], [2.666, 6.396, 6.198], [0.243, 10.16, 8.787], [9.064, 8.601, 10.147], [8.89, 0.142, 12.535], [8.935, 2.625, 13.399], [9.349, 5.873, 6.217], [5.846, 9.57, 10.045], [2.001, 8.489, 11.41], [2.991, 0.504, 14.078], [8.902, 1.745, 8.286], [4.912, 2.759, 11.412], [9.834, 4.478, 6.931], [5.245, 4.816, 9.711], [6.465, 3.04, 11.252], [9.367, 2.318, 10.725], [1.863, 9.152, 7.086], [10.144, 7.732, 7.867], [6.03, 9.548, 5.376], [9.42, 3.087, 6.126], [0.948, 4.583, 7.08], [9.185, 1.55, 6.685], [3.348, 5.159, 8.263], [5.838, 6.318, 10.047], [7.209, 9.273, 7.711], [2.166, 7.961, 5.972], [0.075, 6.784, 14.195], [10.342, 8.638, 9.225], [6.993, 4.31, 12.107], [1.078, 0.036, 7.448], [4.611, 9.432, 7.555], [5.838, 8.989, 8.509], [5.655, 7.423, 8.898], [8.443, 4.084, 21.399], [2.686, 0.9, 16.77], [1.797, 4.046, 25.416], [5.878, 0.513, 21.768], [8.428, 7.611, 21.265], [4.236, 0.537, 25.466], [9.93, 0.576, 19.979], [8.521, 5.776, 19.529], [1.832, 2.3, 23.46], [5.919, 4.035, 21.757], [1.796, 0.546, 25.413], [7.049, 7.541, 25.417], [0.764, 2.489, 19.673], [5.674, 4.041, 23.943], [0.426, 4.043, 23.941], [8.342, 5.79, 25.041], [0.549, 9.043, 19.84], [7.429, 2.297, 21.332], [3.151, 9.883, 20.182], [1.908, 5.803, 21.244], [3.955, 7.972, 18.334], [4.239, 4.039, 25.467], [5.674, 0.539, 23.944], [9.487, 0.542, 25.469], [0.668, 7.442, 21.894], [1.834, 9.291, 23.459], [6.067, 2.259, 19.814], [9.49, 4.041, 25.466], [5.665, 6.716, 16.534], [0.593, 5.817, 19.717], [9.805, 2.294, 23.651], [1.059, 9.473, 15.626], [9.715, 4.105, 17.774], [8.34, 9.289, 25.042], [9.81, 9.294, 23.653], [4.557, 2.289, 23.653], [7.339, 9.329, 21.318], [3.153, 4.125, 21.562], [7.084, 5.792, 23.458], [9.808, 5.792, 23.647], [3.458, 5.656, 19.673], [4.701, 3.978, 20.131], [5.937, 7.538, 21.851], [9.842, 4.162, 19.812], [8.339, 2.291, 25.044], [4.559, 9.288, 23.651], [7.085, 9.286, 23.46], [7.048, 4.043, 25.414], [1.798, 7.54, 25.41], [4.773, 0.508, 20.005], [1.835, 5.788, 23.454], [9.424, 7.7, 19.304], [0.62, 4.064, 21.736], [4.559, 5.789, 23.65], [0.423, 0.545, 23.943], [5.881, 9.142, 19.845], [0.87, 0.586, 21.659], [3.112, 7.518, 21.442], [1.762, 9.096, 21.404], [1.93, 2.506, 21.333], [9.49, 7.54, 25.463], [8.501, 0.566, 21.637], [0.426, 7.54, 23.938], [5.677, 7.539, 23.944], [3.09, 5.788, 25.039], [3.089, 2.291, 25.042], [4.239, 7.538, 25.467], [7.348, 5.867, 21.318], [3.09, 9.288, 25.041], [7.082, 2.29, 23.461], [7.046, 0.54, 25.414], [4.63, 7.452, 20.18], [4.409, 9.628, 15.534], [8.592, 5.955, 15.587], [6.423, 2.044, 17.495], [2.344, 7.029, 16.173], [8.56, 9.605, 19.612], [5.946, 5.891, 19.84], [0.955, 5.203, 12.686], [8.693, 2.201, 19.637], [5.912, 8.827, 17.311], [8.492, 8.488, 14.402], [10.492, 7.784, 17.576], [6.372, 0.403, 14.185], [0.061, 0.348, 18.07], [3.786, 5.746, 17.346], [9.464, 9.741, 16.325], [0.972, 2.401, 17.314], [9.985, 1.631, 15.661], [7.898, 7.817, 17.899], [8.028, 8.713, 11.998], [7.329, 5.646, 17.484], [5.381, 4.035, 17.996], [5.128, 0.444, 18.068], [2.437, 8.358, 14.498], [2.748, 3.882, 12.594], [3.535, 2.152, 20.13], [0.42, 5.703, 16.454], [7.27, 0.143, 16.163], [2.067, 4.312, 17.043], [1.917, 9.143, 17.803], [4.976, 1.691, 15.418]]}, "notes_on_the_results": {"known_limit": "Where our DFT code holds a lanthanide's 4f shell in the core, it uses pslibrary's PAW files with an added f projector. That projector was set by agreement with VASP, so a repeat in VASP isn't wholly independent. "}, "run_times": ["melt and quench of 2 cells with the learned potential PET-MAD, 64 runs (174 atoms): 3,325 to 5,804 s each on 4 vCPUs (AMD EPYC, Intel Xeon).", "r²SCAN relaxation in our DFT code, 128 runs (174 atoms): 193 to 1,130 s each on 16 vCPUs (AMD EPYC, Intel Xeon).", "HSE06 single point in our DFT code, 4 runs (174 atoms): 570 to 1,102 s each on 16 vCPUs (AMD EPYC, Intel Xeon)."]}